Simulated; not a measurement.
{"formula": "Pt3Bi2S2", "space_group": "C2/m", "property": "Bader charges", "method": {"name": "r²SCAN, with Bader's analysis of the density", "program": "our DFT code", "known_error": "In our tests on over 100 crystals, our DFT code's and VASP's mean charges of an element differed by 0.01 e in the median, and by about 0.3 e at most, in perchlorates, where our DFT code's match a calculation with all the electrons."}, "notes": ["A Bader charge is not an oxidation state: in a salt it's usually smaller, and in an alloy it also counts how the atoms share the space.", "Our own script averages the atoms' charges, and gives any maximum of the density on a bond between two like atoms of a non-metal or metalloid to those atoms.", "Electrons between the atoms, as in an electride, count as an atom's unless the density has a maximum there.", "The values leave out spin–orbit coupling."], "structure": {"cell": {"a": 11.655, "b": 8.945, "c": 8.414, "beta": 134.89}, "sites": [["Pt", "4e", 0.25, 0.25, 0], ["Pt", "4g", 0, 0.2359, 0], ["Pt", "4i", 0.2057, 0, 0.6615], ["Bi", "4i", 0.0242, 0, 0.7926], ["Bi", "4i", 0.4943, 0, 0.2102], ["S", "8j", 0.218, 0.2596, 0.692]], "relaxed_in": "r²SCAN", "starting_structure": "a guess, made by putting other elements into another crystal's structure, and relaxing or resizing it with learned potentials"}, "values": {"mean_charges_e": {"Pt": -0.26, "Bi": 0.82, "S": -0.43}, "mean_basin_volumes_Å3": {"Pt": 20.5, "Bi": 24.9, "S": 22.1}}, "ground_state": {"method": "r²SCAN", "program": "our DFT code", "energy_above_hull_meV_per_atom": 68, "magnetic_order": "none"}, "notes_on_the_results": {"notes": ["The remaining notes are on the crystal's structure and ground state.", "Another structure of this formula, a measured one (COD 7128637) in space group I2_13, lies 18 meV per atom below the crystal.", "Spin–orbit coupling takes the ground state's density of states at the Fermi level from 0.23 to 0.30 per eV per atom."]}, "run_times": {"this_property": ["Our DFT code, r²SCAN single point with Bader charges (14 atoms, 288 k-points): 33 s on 16 vCPUs (Intel Xeon)."]}}